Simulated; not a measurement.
{"subject": "A step of wet etching: the Si–O bond of Si(OSiH₃)₂(OH)–OH, attacked in water by HF, with 3 further water molecules", "context": "The cluster is a free molecule that stands for one site of SiO₂, with no lattice to hold it. The etchant is met in dilute HF. Clusters and etchants are crossed systematically, so this needn't be a workable etch, and one step's rate isn't a film's etch rate.", "cluster_smiles": "O[Si:1](O[SiH3])(O[SiH3])[OH:2]", "etchant_smiles": "[FH:3]", "numbered_atoms": "1 is the centre, 2 leaves it, and 3 or an atom like it attacks. Protons on N, O, S and halogens are free to move, so the names are of the starting forms.", "total_charge": 0, "method": {"search": "A learned potential (OrbMol-v2), with a correction for the solvent that we fitted to DFT, searched at random for the complexes, intermediates and saddles, with protons passing directly or by way of the other molecules. It kept only paths on which the named etchant breaks the named bond, though a water may bind the centre too, and which leave the cluster's other bonds whole. So an attack by another of the molecules, on another bond or on a capping group may be faster. Most of that search ran on a quicker network that we taught to copy the potential, which then refined the lowest. All structures are closed shells, so no path by way of radicals, or of the solid's own electrons and holes, was searched.", "structures_and_vibrations": "B3LYP-D4 in PySCF, in a C-PCM continuum of water with SMD's radii (but at least 2 Å for metals), then converged the lowest candidates, followed each saddle downhill to both its ends by relaxations in short steps, and gave the vibrations, by differences of its forces. Its basis is def2-SVP on H to F, and def2-TZVP on heavier atoms without the main groups' f functions, with diffuse functions on N, chalcogens and halogens. Every structure, vibration and energy here is from DFT or beyond. ", "energies": "Final energies are single points by PySCF, in the def2-TZVPD basis with density fitting, in SMD's continuum of water at 25 °C, with SMD18's radii for Br and I and at least 2 Å for each metal. Elements past Kr have def2's scalar-relativistic core potentials, and there is no other relativity, no spin–orbit coupling and no counterpoise correction. The second continuum is C-PCM, with 1.2 times the van der Waals radii (1.32 Å for H, and at least 2.4 Å for metals) and no surface tensions. The values in a vacuum are on the same structures. There most ions with two or more negative charges don't bind their last electrons, which only the basis holds in. CCSD(T) is a composite estimate of its basis limit in a vacuum, with ωB97M-V's solvation energy added: Hartree–Fock in quadruple zeta, MP2's correlation extrapolated from triple and quadruple zeta (both by PySCF), and Psi4's DLPNO-CCSD(T) less its local MP2 in triple zeta, with its normal cut-offs, but for a tight one on pairs and looser ones on triples. The bases are jun-cc-pV(n+d)Z for H, B to F and Al to Cl, cc-pwCVnZ for the d block, and aug-cc-pwCVnZ less its highest diffuse shell for the heavier p block, with core potentials from Cu on. The d block's outer cores and the heavier p block's d shells are correlated, and other cores are frozen. On 14 small reactions of ours, the local approximation was 0.014 eV (0.6% of their mean size) from canonical CCSD(T) on average, and at most 0.04 eV (3%), and bound every complex a little too weakly.", "charges_and_bond_orders": "Charges, Wiberg's bond orders (both in intrinsic atomic orbitals) and frontier levels are ωB97M-V's in SMD. Atoms are numbered by their lines in that point's own structure, and angles are in degrees.", "free_energies": "A free energy adds to each method's energy the zero-point and thermal terms of a rigid rotor and harmonic oscillator, with Grimme's free-rotor entropy for soft modes, at 1 mol/L. Each state is the lowest arrangement that was found for it, with no symmetry number or entropy of conformers, so values are for one bond. Changes of conformer and of hydrogen bonds, the moves of protons away from an intermediate's centre or within the reactants' and products' complexes, and a metal's uptake of water are all taken to be fast.", "barriers_and_rates": "The barrier is the largest rise in free energy along the path, from the separate reactants, their complex, or any intermediate that is reached before that rise's top. B3LYP-D4, with estimated thermal terms, judges which minima off the path are so reached. But where such a minimum seemed deep enough to raise the barrier, and its way in lay within about 30 kJ/mol of that top, ωB97M-V at 25 °C settles it for all methods. Every method's barrier is along the path that is lowest by ωB97M-V, which needn't be its own lowest. Rates are Eyring's, with no tunnelling or recrossing. The continuum is that of pure water at 25 °C at every temperature, which is a rough stand-in for a hot or concentrated bath, and its own entropy is counted in the energy. Bringing molecules together costs a gas's entropy here, so a barrier from the separate reactants probably grows too fast with temperature, by roughly 15 kJ/mol in 100 K, and these rates give no reliable activation energy."}, "known_errors": "These calculations missed their check against measurements, in every method. On 31 measured rates of molecules in water, ωB97M-V's barriers are 13 kJ/mol (17%) off on average, which is over a hundredfold in rate. It orders 49 of 53 clearly different pairs of molecules' rates rightly, but its differences are about as far off as the measured ones are large. Against 19 etch rates of Si, Ge and their compounds, each taken as one site's barrier, it's 27 kJ/mol (30%) off, and orders only 16 of 21 clear pairs rightly, so it doesn't predict selectivities. Its 22 activation energies are 30 kJ/mol (51%) too low on average. No molecule tested an oxidation, fluoride's attack on Si, or any bond of Si or Ge but Si–O, and nothing tested HfO₂, ZrO₂, a low-k film or any III–V compound but AlN. For Si–O bonds, ωB97M-V's barriers are 13 kJ/mol (19%) too high on average for four methylsiloxanes with H₃O⁺ and OH⁻, but 30 (30%) too low against six etch rates of silica. In our own tests, three new searches in place of the one, with an earlier and less thorough way of following them up, moved 102 barriers by 4 kJ/mol (6%) on average, 13 of them by over 10, and by at most 26. Converging and vibrating the structures again in a triple-zeta basis on every atom moved 21 smaller cases' barriers by 1.2 kJ/mol (1.4%) on average, and by at most 4. The forces leave out the grid's response. Adding it, on a finer grid, moved 34 structures' free energies by 0.3 kJ/mol on average (0.4% of a typical barrier), and by at most 3.", "separate_reactants": {"about": "The zero of every level is the cluster alone at 1 mol/L, and the etchant together with its waters at 1 mol/L, each in the continuum.", "cluster": {"centre": "Si2", "centre's_charge": 1.96, "centre's_neighbours": [{"atoms": "Si2–O3", "group": "OH, which leaves", "length_ang": 1.636, "bond_order": 0.75, "charge": -0.91, "hydrogen_bonds_accepted": 0}, {"atoms": "Si2–O1", "group": "OH", "length_ang": 1.633, "bond_order": 0.76, "charge": -0.91, "hydrogen_bonds_accepted": 0, "angle_from_the_leaving_atom": 113}, {"atoms": "Si2–O4", "group": "O(Si)", "length_ang": 1.619, "bond_order": 0.72, "charge": -1.02, "hydrogen_bonds_accepted": 0, "angle_from_the_leaving_atom": 106}, {"atoms": "Si2–O6", "group": "O(Si)", "length_ang": 1.619, "bond_order": 0.73, "charge": -1.02, "hydrogen_bonds_accepted": 0, "angle_from_the_leaving_atom": 112}], "highest_filled_eV": -11.099, "lowest_empty_eV": 0.637, "imaginary_modes_counted_as_real_per_cm": ["16i"]}, "etchant_with_its_waters": {"molecules": "HF + 3 H₂O", "highest_filled_eV": -11.694}}, "mechanism": "associative: the centre takes a new group, and the bond breaks afterwards", "lowest_path_found": [{"point": "the reactants' complex", "molecules": "Si₃H₈O₄ + HF + 3 H₂O", "free_energy_at_25_C_kJ_per_mol": {"ωB97M-V": 18.9, "PBE0-D3(BJ)": 12.5, "r²SCAN-D4": 8.9, "LC-ωPBE-D3(BJ)": 17.8, "CCSD(T)": 26.1, "ωB97M-V in C-PCM": 24.8}, "energy_without_thermal_terms_by_ωB97M-V_kJ_per_mol": -38.1, "centre": "Si2", "centre's_charge": 1.94, "centre's_neighbours": [{"atoms": "Si2–O7", "group": "OH, which leaves", "length_ang": 1.629, "bond_order": 0.77, "charge": -0.93, "hydrogen_bonds_accepted": 0}, {"atoms": "Si2–O1", "group": "OH", "length_ang": 1.635, "bond_order": 0.74, "charge": -0.91, "hydrogen_bonds_accepted": 1, "angle_from_the_leaving_atom": 111}, {"atoms": "Si2–O3", "group": "O(Si)", "length_ang": 1.624, "bond_order": 0.72, "charge": -1.02, "hydrogen_bonds_accepted": 0, "angle_from_the_leaving_atom": 113}, {"atoms": "Si2–O5", "group": "O(Si)", "length_ang": 1.622, "bond_order": 0.73, "charge": -1.02, "hydrogen_bonds_accepted": 0, "angle_from_the_leaving_atom": 107}], "imaginary_modes_counted_as_real_per_cm": ["8i"]}, {"point": "saddle 1", "what": "Between the two ends of its descents, Si2–F8 forms and H20 moves from F8 to O9.", "unstable_mode_per_cm": "166i", "that_mode_mostly_changes": ["Si2–F8", "F8–H20"], "free_energy_at_25_C_kJ_per_mol": {"ωB97M-V": 55.4, "PBE0-D3(BJ)": 57.4, "r²SCAN-D4": 48.5, "LC-ωPBE-D3(BJ)": 57.1, "CCSD(T)": 68.2, "ωB97M-V in C-PCM": 64.3}, "energy_without_thermal_terms_by_ωB97M-V_kJ_per_mol": -10.7, "centre": "Si2", "centre's_charge": 1.9, "centre's_neighbours": [{"atoms": "Si2–O7", "group": "OH, which leaves", "length_ang": 1.667, "bond_order": 0.69, "charge": -0.88, "hydrogen_bonds_accepted": 1}, {"atoms": "Si2–O1", "group": "OH", "length_ang": 1.649, "bond_order": 0.75, "charge": -0.91, "hydrogen_bonds_accepted": 0, "angle_from_the_leaving_atom": 120}, {"atoms": "Si2–O3", "group": "O(Si)", "length_ang": 1.676, "bond_order": 0.63, "charge": -1.03, "hydrogen_bonds_accepted": 0, "angle_from_the_leaving_atom": 97}, {"atoms": "Si2–O5", "group": "O(Si)", "length_ang": 1.645, "bond_order": 0.69, "charge": -1.02, "hydrogen_bonds_accepted": 0, "angle_from_the_leaving_atom": 116}, {"atoms": "Si2–F8", "group": "F", "length_ang": 2.109, "bond_order": 0.25, "charge": -0.62, "hydrogen_bonds_accepted": 1, "angle_from_the_leaving_atom": 82}], "other_changing_bonds": [{"atoms": "F8–H20", "length_ang": 1.32, "bond_order": 0.26}, {"atoms": "O9–H20", "length_ang": 1.076, "bond_order": 0.56}]}, {"point": "intermediate 1", "what": "an adduct", "molecules": "Si₃H₈O₄F⁻ + H₃O⁺ + 2 H₂O", "free_energy_at_25_C_kJ_per_mol": {"ωB97M-V": 44.5, "PBE0-D3(BJ)": 44.4, "r²SCAN-D4": 35.6, "LC-ωPBE-D3(BJ)": 47.2, "CCSD(T)": 52.0, "ωB97M-V in C-PCM": 49.5}, "energy_without_thermal_terms_by_ωB97M-V_kJ_per_mol": -35.2, "centre": "Si2", "centre's_charge": 1.91, "centre's_neighbours": [{"atoms": "Si2–O7", "group": "OH, which leaves", "length_ang": 1.686, "bond_order": 0.68, "charge": -0.87, "hydrogen_bonds_accepted": 1}, {"atoms": "Si2–O1", "group": "OH", "length_ang": 1.685, "bond_order": 0.68, "charge": -0.88, "hydrogen_bonds_accepted": 1, "angle_from_the_leaving_atom": 120}, {"atoms": "Si2–O3", "group": "O(Si)", "length_ang": 1.668, "bond_order": 0.66, "charge": -1.01, "hydrogen_bonds_accepted": 0, "angle_from_the_leaving_atom": 120}, {"atoms": "Si2–O5", "group": "O(Si)", "length_ang": 1.769, "bond_order": 0.51, "charge": -0.99, "hydrogen_bonds_accepted": 1, "angle_from_the_leaving_atom": 90}, {"atoms": "Si2–F8", "group": "F", "length_ang": 1.746, "bond_order": 0.48, "charge": -0.65, "hydrogen_bonds_accepted": 0, "angle_from_the_leaving_atom": 90}]}, {"point": "saddle 2", "what": "Between the two ends of its descents, H20 moves from O11 to O10, H25 moves from O9 to O11 and H26 moves from O10 to O1.", "unstable_mode_per_cm": "502i", "that_mode_mostly_changes": ["O11–H25", "O9–H25"], "free_energy_at_25_C_kJ_per_mol": {"ωB97M-V": 50.6, "PBE0-D3(BJ)": 49.6, "r²SCAN-D4": 38.2, "LC-ωPBE-D3(BJ)": 51.1, "CCSD(T)": 62.6, "ωB97M-V in C-PCM": 57.6}, "energy_without_thermal_terms_by_ωB97M-V_kJ_per_mol": -12.8, "centre": "Si2", "centre's_charge": 1.9, "centre's_neighbours": [{"atoms": "Si2–O7", "group": "OH, which leaves", "length_ang": 1.698, "bond_order": 0.65, "charge": -0.85, "hydrogen_bonds_accepted": 1}, {"atoms": "Si2–O1", "group": "OH", "length_ang": 1.737, "bond_order": 0.57, "charge": -0.89, "hydrogen_bonds_accepted": 1, "angle_from_the_leaving_atom": 91}, {"atoms": "Si2–O3", "group": "O(Si)", "length_ang": 1.668, "bond_order": 0.67, "charge": -1.02, "hydrogen_bonds_accepted": 0, "angle_from_the_leaving_atom": 122}, {"atoms": "Si2–O5", "group": "O(Si)", "length_ang": 1.671, "bond_order": 0.67, "charge": -1.02, "hydrogen_bonds_accepted": 0, "angle_from_the_leaving_atom": 118}, {"atoms": "Si2–F8", "group": "F", "length_ang": 1.772, "bond_order": 0.45, "charge": -0.64, "hydrogen_bonds_accepted": 0, "angle_from_the_leaving_atom": 87}], "other_changing_bonds": [{"atoms": "O9–H25", "length_ang": 1.197, "bond_order": 0.43}, {"atoms": "O10–H20", "length_ang": 1.558, "bond_order": 0.18}, {"atoms": "O11–H20", "length_ang": 1.024, "bond_order": 0.66}, {"atoms": "O11–H25", "length_ang": 1.219, "bond_order": 0.41}], "other_imaginary_modes_counted_as_real_per_cm": ["10i"]}, {"point": "intermediate 2", "what": "an adduct", "molecules": "Si₃H₉O₄F + 3 H₂O", "free_energy_at_25_C_kJ_per_mol": {"ωB97M-V": 21.5, "PBE0-D3(BJ)": 27.7, "r²SCAN-D4": 20.3, "LC-ωPBE-D3(BJ)": 26.2, "CCSD(T)": 25.5, "ωB97M-V in C-PCM": 23.5}, "energy_without_thermal_terms_by_ωB97M-V_kJ_per_mol": -44.6, "note": "It's the same molecule as intermediate 3, but for its conformer and any protons away from the centre, with a like group named as the one that leaves. So no saddle need be crossed between them.", "centre": "Si2", "centre's_charge": 1.92, "centre's_neighbours": [{"atoms": "Si2–O7", "group": "OH, which leaves", "length_ang": 1.675, "bond_order": 0.69, "charge": -0.88, "hydrogen_bonds_accepted": 1}, {"atoms": "Si2–O1", "group": "OH₂", "length_ang": 1.861, "bond_order": 0.42, "charge": -0.72, "hydrogen_bonds_accepted": 0, "angle_from_the_leaving_atom": 88}, {"atoms": "Si2–O3", "group": "O(Si)", "length_ang": 1.652, "bond_order": 0.69, "charge": -1.02, "hydrogen_bonds_accepted": 0, "angle_from_the_leaving_atom": 120}, {"atoms": "Si2–O5", "group": "O(Si)", "length_ang": 1.652, "bond_order": 0.69, "charge": -1.02, "hydrogen_bonds_accepted": 0, "angle_from_the_leaving_atom": 119}, {"atoms": "Si2–F8", "group": "F", "length_ang": 1.72, "bond_order": 0.49, "charge": -0.63, "hydrogen_bonds_accepted": 0, "angle_from_the_leaving_atom": 92}], "imaginary_modes_counted_as_real_per_cm": ["18i"]}, {"point": "intermediate 3", "what": "an adduct", "molecules": "Si₃H₉O₄F + 3 H₂O", "free_energy_at_25_C_kJ_per_mol": {"ωB97M-V": 22.0, "PBE0-D3(BJ)": 28.1, "r²SCAN-D4": 20.7, "LC-ωPBE-D3(BJ)": 26.5, "CCSD(T)": 26.2, "ωB97M-V in C-PCM": 24.0}, "energy_without_thermal_terms_by_ωB97M-V_kJ_per_mol": -44.5, "note": "It's the same molecule as intermediate 2, but for its conformer and any protons away from the centre, with a like group named as the one that leaves. So no saddle need be crossed between them.", "centre": "Si2", "centre's_charge": 1.92, "centre's_neighbours": [{"atoms": "Si2–O7", "group": "OH₂, which leaves", "length_ang": 1.86, "bond_order": 0.42, "charge": -0.72, "hydrogen_bonds_accepted": 0}, {"atoms": "Si2–O1", "group": "OH", "length_ang": 1.675, "bond_order": 0.69, "charge": -0.88, "hydrogen_bonds_accepted": 1, "angle_from_the_leaving_atom": 88}, {"atoms": "Si2–O3", "group": "O(Si)", "length_ang": 1.652, "bond_order": 0.69, "charge": -1.02, "hydrogen_bonds_accepted": 0, "angle_from_the_leaving_atom": 87}, {"atoms": "Si2–O5", "group": "O(Si)", "length_ang": 1.652, "bond_order": 0.69, "charge": -1.02, "hydrogen_bonds_accepted": 0, "angle_from_the_leaving_atom": 87}, {"atoms": "Si2–F8", "group": "F", "length_ang": 1.72, "bond_order": 0.49, "charge": -0.63, "hydrogen_bonds_accepted": 0, "angle_from_the_leaving_atom": 180}], "imaginary_modes_counted_as_real_per_cm": ["51i"]}, {"point": "saddle 3", "what": "Between the two ends of its descents, Si2–O7 breaks.", "unstable_mode_per_cm": "93i", "that_mode_mostly_changes": ["Si2–O7"], "free_energy_at_25_C_kJ_per_mol": {"ωB97M-V": 33.7, "PBE0-D3(BJ)": 41.4, "r²SCAN-D4": 35.1, "LC-ωPBE-D3(BJ)": 40.8, "CCSD(T)": 37.5, "ωB97M-V in C-PCM": 34.9}, "energy_without_thermal_terms_by_ωB97M-V_kJ_per_mol": -34.3, "centre": "Si2", "centre's_charge": 1.95, "centre's_neighbours": [{"atoms": "Si2–O7", "group": "OH₂, which leaves", "length_ang": 2.21, "bond_order": 0.23, "charge": -0.73, "hydrogen_bonds_accepted": 0}, {"atoms": "Si2–O1", "group": "OH", "length_ang": 1.649, "bond_order": 0.73, "charge": -0.87, "hydrogen_bonds_accepted": 1, "angle_from_the_leaving_atom": 85}, {"atoms": "Si2–O3", "group": "O(Si)", "length_ang": 1.626, "bond_order": 0.72, "charge": -1.01, "hydrogen_bonds_accepted": 0, "angle_from_the_leaving_atom": 83}, {"atoms": "Si2–O5", "group": "O(Si)", "length_ang": 1.63, "bond_order": 0.72, "charge": -1.02, "hydrogen_bonds_accepted": 0, "angle_from_the_leaving_atom": 81}, {"atoms": "Si2–F8", "group": "F", "length_ang": 1.654, "bond_order": 0.55, "charge": -0.61, "hydrogen_bonds_accepted": 0, "angle_from_the_leaving_atom": 179}]}, {"point": "the products' complex", "molecules": "Si₃H₇O₃F + 4 H₂O", "free_energy_at_25_C_kJ_per_mol": {"ωB97M-V": 4.9, "PBE0-D3(BJ)": 3.0, "r²SCAN-D4": 2.3, "LC-ωPBE-D3(BJ)": 6.7, "CCSD(T)": 4.9, "ωB97M-V in C-PCM": 7.0}, "energy_without_thermal_terms_by_ωB97M-V_kJ_per_mol": -55.6, "centre": "Si2", "centre's_charge": 2.0, "centre's_neighbours": [{"atoms": "Si2–O7", "group": "OH₂, which leaves", "length_ang": 4.323, "bond_order": 0, "charge": -0.78, "hydrogen_bonds_accepted": 1}, {"atoms": "Si2–O1", "group": "OH", "length_ang": 1.615, "bond_order": 0.78, "charge": -0.92, "hydrogen_bonds_accepted": 1}, {"atoms": "Si2–O3", "group": "O(Si)", "length_ang": 1.607, "bond_order": 0.75, "charge": -1.02, "hydrogen_bonds_accepted": 0}, {"atoms": "Si2–O5", "group": "O(Si)", "length_ang": 1.607, "bond_order": 0.75, "charge": -1.02, "hydrogen_bonds_accepted": 0}, {"atoms": "Si2–F8", "group": "F", "length_ang": 1.61, "bond_order": 0.62, "charge": -0.58, "hydrogen_bonds_accepted": 0}], "imaginary_modes_counted_as_real_per_cm": ["11i"]}], "barrier": {"at_25_C_kJ_per_mol": {"ωB97M-V": 55.4, "PBE0-D3(BJ)": 57.4, "r²SCAN-D4": 48.5, "LC-ωPBE-D3(BJ)": 57.1, "CCSD(T)": 68.2, "ωB97M-V in C-PCM": 64.3}, "range_over_the_methods_kJ_per_mol": 19.7, "that_range_as_percent_of_ωB97M-V's_barrier": 36, "by_ωB97M-V_it_runs": "from the separate reactants to saddle 1", "its_parts_by_ωB97M-V_kJ_per_mol": {"energy_in_a_vacuum": -0.3, "the_continuum": -10.4, "zero_point_energy": 9.2, "thermal_enthalpy": -3.2, "minus_T_times_entropy": 60.1}, "the_same_rise_by_the_structures'_B3LYP-D4_kJ_per_mol": 63.6}, "rates": [{"celsius": 25, "barrier_by_ωB97M-V_kJ_per_mol": 55.4, "log10_of_the_rate_per_second_with_1_mol_per_L_of_etchant": {"ωB97M-V": 3.1, "PBE0-D3(BJ)": 2.7, "r²SCAN-D4": 4.3, "LC-ωPBE-D3(BJ)": 2.8, "CCSD(T)": 0.8, "ωB97M-V in C-PCM": 1.5}, "log10_of_the_dilute_rate_constant_from_the_separate_reactants_by_ωB97M-V_L_per_mol_s": 3.1}, {"celsius": 80, "barrier_by_ωB97M-V_kJ_per_mol": 66.8, "log10_of_the_rate_per_second_with_1_mol_per_L_of_etchant": {"ωB97M-V": 3.0, "PBE0-D3(BJ)": 2.7, "r²SCAN-D4": 4.0, "LC-ωPBE-D3(BJ)": 2.8, "CCSD(T)": 1.1, "ωB97M-V in C-PCM": 1.7}}], "another_path": {"mechanism": "associative: the centre takes a new group, and the bond breaks afterwards", "points": ["the reactants' complex", {"point": "saddle 4", "what": "Between the two ends of its descents, Si2–F8 forms, H20 moves from F8 to O11, H21 moves from O11 to O9 and H25 moves from O9 to O7.", "unstable_mode_per_cm": "198i", "that_mode_mostly_changes": ["Si2–F8", "F8–H20", "O11–H20"], "free_energy_at_25_C_kJ_per_mol": {"ωB97M-V": 63.4, "PBE0-D3(BJ)": 66.4, "r²SCAN-D4": 56.4, "LC-ωPBE-D3(BJ)": 66.2, "CCSD(T)": 74.2, "ωB97M-V in C-PCM": 71.4}, "energy_without_thermal_terms_by_ωB97M-V_kJ_per_mol": 3.3, "centre": "Si2", "centre's_charge": 1.9, "centre's_neighbours": [{"atoms": "Si2–O7", "group": "OH, which leaves", "length_ang": 1.657, "bond_order": 0.71, "charge": -0.89, "hydrogen_bonds_accepted": 1}, {"atoms": "Si2–O1", "group": "OH", "length_ang": 1.653, "bond_order": 0.74, "charge": -0.9, "hydrogen_bonds_accepted": 0, "angle_from_the_leaving_atom": 120}, {"atoms": "Si2–O3", "group": "O(Si)", "length_ang": 1.684, "bond_order": 0.62, "charge": -1.03, "hydrogen_bonds_accepted": 0, "angle_from_the_leaving_atom": 99}, {"atoms": "Si2–O5", "group": "O(Si)", "length_ang": 1.648, "bond_order": 0.69, "charge": -1.02, "hydrogen_bonds_accepted": 0, "angle_from_the_leaving_atom": 114}, {"atoms": "Si2–F8", "group": "F", "length_ang": 2.111, "bond_order": 0.24, "charge": -0.6, "hydrogen_bonds_accepted": 1, "angle_from_the_leaving_atom": 82}], "other_changing_bonds": [{"atoms": "F8–H20", "length_ang": 1.257, "bond_order": 0.31}, {"atoms": "O9–H21", "length_ang": 1.531, "bond_order": 0.19}, {"atoms": "O11–H20", "length_ang": 1.113, "bond_order": 0.52}, {"atoms": "O11–H21", "length_ang": 1.032, "bond_order": 0.64}]}, "intermediate 3", "saddle 3", "the products' complex"], "barrier_at_25_C_kJ_per_mol": {"ωB97M-V": 63.4, "PBE0-D3(BJ)": 66.4, "r²SCAN-D4": 56.4, "LC-ωPBE-D3(BJ)": 66.2, "CCSD(T)": 74.2, "ωB97M-V in C-PCM": 71.4}}, "net_reaction": {"about": "That bond's reaction with the neutral reagent, between separate molecules in the continuum with no explicit water, each at 1 mol/L but for water, which is pure. Against eight measured equilibria, ωB97M-V's net reactions are 28 kJ/mol (109%) too favourable for the four in which HF replaces a borate's OH, and 6 (47%) off on average for the rest. Against the NBS tables (Wagman et al., J. Phys. Chem. Ref. Data 11, Suppl. 2, 1982), ωB97M-V in SMD hydrates a lone HF 14 kJ/mol (43%) too weakly, and a water 4 kJ/mol (16%) too strongly, which by itself makes the side with HF too high.", "smiles": "F + O[Si](O)(O[SiH3])O[SiH3] >> O + O[Si](F)(O[SiH3])O[SiH3]", "free_energy_at_25_C_kJ_per_mol": {"ωB97M-V": -30.9, "PBE0-D3(BJ)": -29.8, "r²SCAN-D4": -32.9, "LC-ωPBE-D3(BJ)": -29.9, "CCSD(T)": -32.2, "ωB97M-V in C-PCM": -28.4}, "energy_without_thermal_terms_by_ωB97M-V_kJ_per_mol": -40.3}, "other_saddles_or_held_points": {"about": "These are the structures' own B3LYP-D4 energies, with no thermal terms, above the reactants' complex. None is on the paths above.", "list": [{"between": ["intermediate 3", "intermediate 1"], "is_a_saddle": true, "energy_kJ_per_mol": 43.8, "changing_bonds_ang": ["O–H 1.58", "O–H 1.02", "O–H 1.26", "O–H 1.16"]}, {"between": ["the reactants' complex", "intermediate 2"], "is_a_saddle": true, "energy_kJ_per_mol": 53.4, "changing_bonds_ang": ["Si–F 2.06", "F–H 1.35", "O–H 1.46", "O–H 1.06", "O–H 1.05"]}]}, "starts_in_the_search": 8984, "series": ["Si–OH, with OH or OSiH₃ on the centre, in which what changes is the number of OSiH₃ groups on the centre", "Si(OSiH₃)₂(OH)–OH with each etchant"], "structures_ang": {"the separate cluster": ["O -2.441 0.734 0.450", "Si -0.810 0.674 0.385", "O -0.113 2.071 0.872", "O -0.294 0.429 -1.129", "Si 0.935 0.482 -2.228", "O -0.396 -0.566 1.340", "Si 0.429 -1.984 1.510", "H -2.897 1.464 0.005", "H -0.295 2.407 1.763", "H 0.892 1.777 -2.947", "H 2.237 0.339 -1.533", "H 0.745 -0.633 -3.183", "H 1.373 -1.848 2.644", "H 1.174 -2.278 0.263", "H -0.540 -3.069 1.789"], "the reactants' complex": ["O 1.213 -0.788 -0.268", "Si 0.606 0.203 0.883", "O -0.839 -0.396 1.320", "Si -2.470 -0.494 1.137", "O 1.548 0.214 2.204", "Si 1.644 -0.056 3.827", "O 0.509 1.738 0.346", "F 0.133 1.950 -2.301", "O -0.644 -1.886 -1.985", "O 2.381 0.375 -2.354", "O -1.601 0.422 -2.736", "H 1.760 -0.383 -1.000", "H -2.824 -1.861 0.690", "H -3.112 -0.213 2.442", "H -2.929 0.492 0.128", "H 3.076 -0.179 4.181", "H 0.927 -1.306 4.178", "H 1.041 1.082 4.561", "H 0.335 1.890 -0.612", "H -0.710 1.225 -2.512", "H 0.018 -1.626 -1.302", "H -1.260 -2.488 -1.540", "H 1.675 1.045 -2.481", "H 3.188 0.885 -2.183", "H -2.373 0.649 -2.192", "H -1.292 -0.496 -2.432"], "saddle 1": ["O -2.444 -1.829 0.545", "Si -1.034 -1.045 0.206", "O -0.025 -1.989 1.154", "Si 1.236 -3.021 1.032", "O -0.780 0.414 0.925", "Si 0.243 0.958 2.095", "O -0.248 -1.305 -1.241", "F -2.303 0.088 -1.042", "O -1.700 2.390 -1.327", "O 2.049 0.264 -1.406", "O 0.803 2.638 -1.197", "H -3.215 -1.444 0.103", "H 0.897 -4.191 0.182", "H 2.427 -2.347 0.453", "H 1.574 -3.498 2.395", "H -0.079 0.345 3.407", "H 1.655 0.662 1.753", "H 0.058 2.425 2.187", "H -0.717 -0.939 -2.007", "H -1.972 1.359 -1.180", "H -2.077 2.907 -0.594", "H 1.302 -0.375 -1.356", "H 2.580 0.083 -0.615", "H 1.287 1.768 -1.279", "H -0.657 2.486 -1.276", "H 1.142 3.198 -1.912"], "intermediate 1": ["O -1.364 -0.223 -1.153", "Si 0.259 0.169 -0.921", "O 1.447 -0.917 -1.358", "Si 2.322 -1.251 -2.709", "O 0.207 -0.543 0.698", "Si 1.112 -1.817 1.238", "O 0.681 1.660 -0.257", "F 0.305 0.881 -2.514", "O -1.452 0.502 2.305", "O -3.367 0.175 0.638", "O -0.507 2.842 1.881", "H 0.804 2.344 -0.932", "H 3.210 -2.390 -2.375", "H 1.445 -1.641 -3.841", "H 3.157 -0.094 -3.114", "H 0.686 -2.032 2.646", "H 2.566 -1.527 1.236", "H 0.849 -3.065 0.483", "H 0.151 3.132 2.532", "H -1.691 0.054 -2.022", "H -0.753 0.033 1.697", "H -2.318 0.409 1.763", "H -3.885 -0.633 0.775", "H -2.710 -0.041 -0.074", "H 0.011 2.488 1.112", "H -1.164 1.485 2.265"], "saddle 2": ["O -1.313 0.625 0.232", "Si -0.096 0.107 -0.894", "O -0.275 -1.460 -0.350", "Si 0.429 -2.893 -0.740", "O -0.956 0.627 -2.229", "Si -0.676 0.574 -3.849", "O 1.039 1.168 -0.208", "F 1.200 -0.445 -1.970", "O 1.102 2.289 2.099", "O -1.539 -0.535 2.590", "O 0.429 0.656 3.748", "H -1.503 1.573 0.221", "H 0.213 -3.247 -2.165", "H -0.220 -3.928 0.104", "H 1.884 -2.896 -0.448", "H -0.545 -0.819 -4.343", "H 0.533 1.345 -4.232", "H -1.854 1.195 -4.506", "H 1.912 1.144 -0.629", "H -0.333 0.115 3.330", "H 0.474 3.031 2.112", "H 1.045 1.863 1.172", "H 1.163 0.038 3.906", "H -1.408 -1.485 2.452", "H 0.774 1.482 2.920", "H -1.480 -0.123 1.676"], "intermediate 2": ["O -1.010 -0.826 0.181", "Si 0.415 0.165 -0.490", "O -0.678 1.364 -0.804", "Si -0.607 2.877 -1.453", "O 0.660 -1.063 -1.567", "Si 1.744 -1.372 -2.769", "O 1.129 0.075 1.022", "F 1.728 1.084 -1.116", "O -0.187 0.994 3.276", "O -0.402 -3.226 1.090", "O -2.487 0.337 1.997", "H 0.530 -3.264 1.359", "H 0.278 3.761 -0.657", "H -0.128 2.834 -2.855", "H -1.986 3.421 -1.427", "H 1.659 -0.351 -3.841", "H 3.130 -1.420 -2.243", "H 1.394 -2.698 -3.333", "H 2.007 0.484 1.055", "H -1.743 0.655 2.571", "H 0.342 0.630 2.527", "H 0.013 0.420 4.031", "H -0.784 -1.741 0.524", "H -0.487 -3.904 0.401", "H -2.919 1.139 1.664", "H -1.613 -0.374 0.856"], "intermediate 3": ["O 1.538 -0.058 -0.105", "Si 0.018 -0.318 0.549", "O -1.087 -1.206 -0.300", "Si -1.493 -2.800 -0.393", "O -0.411 0.488 1.926", "Si -0.335 0.165 3.540", "O -0.586 1.164 -0.400", "F 0.568 -1.689 1.430", "O 1.880 -0.046 -2.859", "O -0.636 0.955 -3.003", "O 0.598 3.447 0.182", "H -0.643 1.081 -1.407", "H -2.007 -3.298 0.905", "H -2.562 -2.912 -1.414", "H -0.333 -3.623 -0.812", "H -1.148 -1.026 3.887", "H 1.066 -0.050 3.978", "H -0.885 1.349 4.242", "H 0.116 3.942 0.864", "H 2.210 -0.668 0.236", "H 1.999 -0.967 -3.138", "H 1.820 -0.082 -1.875", "H 0.255 0.534 -3.115", "H -1.276 0.293 -3.306", "H 1.475 3.287 0.567", "H -0.142 2.036 -0.179"], "saddle 3": ["O -0.188 1.201 -1.206", "Si -0.797 -0.262 -0.748", "O -0.778 -0.651 0.831", "Si -0.137 -1.728 1.903", "O -0.862 -1.474 -1.835", "Si -1.980 -2.277 -2.746", "O 1.317 -0.900 -0.659", "F -2.372 0.234 -0.832", "O 1.061 2.014 2.346", "O -0.736 3.223 0.652", "O 2.841 0.800 0.686", "H -0.635 2.574 -0.079", "H -1.047 -1.765 3.072", "H 1.208 -1.299 2.345", "H -0.059 -3.077 1.294", "H -2.601 -1.357 -3.729", "H -3.032 -2.854 -1.875", "H -1.268 -3.362 -3.458", "H 1.716 -1.123 -1.514", "H 0.771 1.272 -1.314", "H 0.390 2.493 1.799", "H 2.218 1.284 1.289", "H 1.451 2.690 2.920", "H -1.661 3.143 0.930", "H 3.227 1.484 0.118", "H 1.953 -0.283 -0.189"], "the products' complex": ["O 1.786 0.850 0.363", "Si 1.265 0.616 -1.148", "O 0.225 1.768 -1.563", "Si -1.256 2.492 -1.620", "O 0.680 -0.866 -1.358", "Si -0.387 -1.991 -1.922", "O -0.124 -2.336 1.689", "F 2.515 0.773 -2.150", "O 2.329 -1.222 1.826", "O -0.166 1.888 2.061", "O -1.809 -0.210 1.408", "H 0.593 1.654 1.483", "H -1.449 3.041 -2.980", "H -2.303 1.486 -1.320", "H -1.298 3.581 -0.618", "H 0.117 -3.329 -1.548", "H -0.479 -1.877 -3.397", "H -1.719 -1.752 -1.321", "H -0.755 -1.578 1.584", "H -2.125 -0.104 0.498", "H 2.961 -1.828 1.409", "H 2.057 0.047 0.920", "H -0.418 2.787 1.801", "H -1.283 0.605 1.601", "H 1.454 -1.698 1.808", "H -0.411 -2.796 2.492"], "saddle 4": ["O 0.064 -2.522 -0.227", "Si -0.043 -0.890 0.015", "O -0.274 -0.464 -1.597", "Si -0.272 -1.139 -3.084", "O -1.431 -0.256 0.639", "Si -2.638 0.654 -0.016", "O 1.319 -0.004 0.336", "F 0.230 -1.500 2.017", "O 1.025 1.991 2.166", "O 2.630 1.133 -1.757", "O -0.082 0.216 3.617", "H 0.205 -3.038 0.580", "H -0.491 -0.060 -4.079", "H 1.025 -1.802 -3.378", "H -1.357 -2.144 -3.226", "H -2.110 1.929 -0.562", "H -3.592 0.953 1.078", "H -3.347 -0.082 -1.091", "H 1.743 0.399 -0.464", "H 0.058 -0.624 2.901", "H 0.340 1.026 3.138", "H 0.410 2.657 1.820", "H 2.922 0.459 -2.391", "H 2.057 1.719 -2.277", "H 1.168 1.347 1.424", "H 0.440 0.041 4.420"]}, "run_times": ["search by a learned potential (OrbMol-v2) plus a model of solvation (26 atoms): 691 s on 32 vCPUs (Intel Xeon).", "convergence of saddles, with the descents to their ends, by B3LYP-D4 in C-PCM water, in PySCF, 6 runs (26 atoms): 517 to 1,073 s each on 8 vCPUs (AMD EPYC, Intel Xeon).", "relaxation of the lowest candidates by B3LYP-D4 in C-PCM water, in PySCF, 6 runs (26 atoms): 368 to 508 s each on 8 vCPUs (AMD EPYC, Intel Xeon).", "vibrations by B3LYP-D4 in C-PCM water, in PySCF, 11 runs (14 to 26 atoms): 130 to 1,149 s each on 16 vCPUs (AMD EPYC, Intel Xeon).", "def2-TZVPD single points in PySCF, in four functionals in SMD water, and in ωB97M-V also in C-PCM and a vacuum, 18 runs (2 to 26 atoms): 11 to 991 s each on 4 vCPUs (AMD EPYC, Intel Xeon).", "search by a learned potential (OrbMol-v2) plus a model of solvation, 4 runs (11 to 15 atoms): 109 to 238 s each on 16 vCPUs (AMD EPYC).", "relaxation of the lowest candidates by B3LYP-D4 in C-PCM water, in PySCF, 9 runs (2 to 15 atoms): 12 to 327 s each on 4 vCPUs (AMD EPYC, Intel Xeon).", "vibrations by B3LYP-D4 in C-PCM water, in PySCF, 4 runs (2 to 11 atoms): 7 to 113 s each on 4 vCPUs (AMD EPYC, Intel Xeon).", "search by a learned potential (OrbMol-v2) plus a model of solvation, 2 runs (2 to 3 atoms): 10 to 11 s each on 4 vCPUs (AMD EPYC)."]}